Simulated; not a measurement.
{"material": "amorphous Ni₆₉Co₂₅P₆", "nominal_atomic_percent": {"Co": 25.0, "Ni": 69.0, "P": 6.0}, "how_its_cells_were_made": "The learned potential PET-OMat-S 1.0 cooled 6 melts of about 99 atoms (starting temperature 1700 to 1800 K) at 20 to 170 K/ps, with its pressure corrected to DFT's, to 45% of their starting temperature, and then to 300 K in a few ps. VASP, in r²SCAN at one k-point, with collinear spin from a ferromagnetic start, then relaxed each glass's atoms and volume at 0 K. So fast a quench leaves more disorder than a real glass has, and the composition may really crystallise or unmix.", "cell": "Number 3 of 3. One cell's values scatter about the glass's.", "atoms_in_the_cell": {"Co": 26, "Ni": 71, "P": 6}, "structure": {"method": "A learned potential's quench, relaxed in r²SCAN by VASP.", "cubic_cell_side_angstrom": 10.374, "positions_angstrom": {"Co": [[3.0, 2.27, 0.24], [0.0, 8.99, 9.6], [3.0, 4.85, 6.58], [6.29, 5.59, 10.31], [1.3, 3.18, 4.82], [9.73, 7.44, 0.99], [5.27, 8.1, 2.95], [8.5, 0.51, 3.95], [2.46, 1.94, 6.67], [2.14, 10.27, 9.86], [10.17, 5.03, 3.68], [1.26, 6.4, 6.96], [7.25, 3.7, 9.27], [0.61, 10.02, 1.22], [1.25, 4.15, 7.82], [7.39, 1.36, 0.0], [3.42, 3.27, 8.43], [2.54, 0.85, 2.05], [1.64, 4.06, 10.13], [7.69, 2.6, 3.04], [4.47, 0.49, 0.52], [10.24, 4.69, 5.94], [3.85, 0.98, 8.53], [8.68, 3.06, 0.81], [0.55, 6.28, 9.67], [2.15, 7.95, 5.4]], "Ni": [[4.3, 8.6, 5.06], [6.28, 4.83, 6.02], [0.33, 9.43, 5.16], [2.49, 0.06, 5.0], [7.94, 4.57, 4.4], [2.14, 3.47, 2.35], [2.96, 9.68, 7.16], [9.03, 0.89, 1.75], [6.34, 3.76, 1.38], [8.13, 1.78, 8.11], [6.63, 7.32, 4.68], [6.4, 8.03, 9.27], [9.81, 9.01, 2.91], [6.97, 2.14, 5.56], [5.65, 3.73, 3.92], [3.52, 9.03, 1.48], [5.85, 2.4, 7.74], [9.92, 8.16, 7.16], [9.74, 0.93, 9.73], [8.64, 6.88, 3.3], [8.27, 4.93, 2.1], [9.27, 2.59, 4.97], [0.58, 0.94, 3.42], [4.14, 4.94, 2.48], [5.28, 2.5, 9.98], [4.57, 2.37, 2.04], [10.36, 7.07, 4.98], [10.01, 2.99, 2.76], [4.46, 6.09, 4.83], [4.38, 10.28, 3.31], [0.63, 10.35, 7.66], [5.9, 9.11, 0.92], [7.23, 5.93, 8.08], [1.88, 5.69, 4.59], [1.75, 7.98, 0.51], [0.14, 4.89, 1.32], [8.21, 3.87, 6.95], [6.01, 0.08, 9.07], [1.84, 9.12, 3.16], [2.73, 5.82, 8.93], [8.37, 9.8, 8.52], [4.65, 0.81, 6.02], [5.07, 4.85, 8.13], [9.57, 5.61, 7.96], [4.12, 4.5, 0.15], [6.26, 5.89, 2.8], [1.42, 1.94, 8.88], [3.13, 7.17, 3.09], [8.4, 6.28, 5.97], [5.27, 9.09, 7.21], [4.53, 3.23, 6.03], [8.69, 5.39, 10.2], [0.8, 6.93, 2.7], [3.74, 7.17, 7.17], [1.77, 8.13, 8.42], [2.33, 5.81, 1.17], [8.68, 7.51, 9.18], [8.88, 0.31, 6.3], [4.02, 8.82, 9.38], [4.54, 6.88, 1.05], [3.42, 2.03, 4.13], [9.79, 3.47, 9.22], [8.55, 8.63, 4.96], [6.46, 9.91, 4.91], [0.69, 2.1, 0.89], [7.46, 8.26, 6.99], [7.45, 8.96, 2.81], [10.23, 2.4, 7.13], [6.52, 0.7, 2.13], [8.28, 9.39, 0.51], [7.41, 7.19, 1.12]], "P": [[5.79, 6.88, 6.59], [4.66, 6.7, 9.28], [0.59, 1.12, 5.6], [5.64, 1.53, 3.98], [6.77, 0.35, 7.0], [3.37, 4.17, 4.33]]}}, "density": {"method": "The volume that VASP's r²SCAN gave after the learned potential's quench.", "known_error": "Against 31 measured amorphous metals it was 3% high on average, and its root-mean-square error in a change was 9%.", "g_per_cm3": 8.75}}